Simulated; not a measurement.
{"formula": "SnSe", "space_group": "Pnma", "property": "band gap under pressure", "method": {"name": "r²SCAN+rVV10, from cells of slightly less and more volume with the shape and atoms relaxed, at 0 K", "program": "dft", "known_error": "In our tests of r²SCAN on nine mostly stiff crystals without moments, the gap's dE/d ln V was on average 1.0 eV from the measured one and its dE/dP 7 meV per GPa, though a soft crystal's error per GPa can be many times that."}, "notes": ["Its molecules, chains or layers are only weakly bound to one another, so the modulus, and any slope per GPa, is rough.", "The slopes leave out spin–orbit coupling, which can change them."], "caution": "The crystal's structure or ground state is in some doubt; see the notes after the results.", "structure": {"cell": {"a": 11.528, "b": 4.121, "c": 4.576}, "sites": [["Sn", "4c", 0.1179, 0.25, 0.1161], ["Se", "4c", 0.3536, 0.25, 0.0145]], "relaxed_in": "r²SCAN+rVV10", "starting_structure": "a calculated one from the Materials Project"}, "values": {"gap_slope_with_pressure_meV_per_GPa": -97.9, "gap_slope_with_log_volume_eV": 2.84, "least_direct_gap_slope_with_log_volume_eV": 4.36, "hydrostatic_bulk_modulus_GPa": 29.0}, "measured": ["Measured: bulk modulus 31.1 GPa (alpha-SnSe, GeS type, orthorhombic Pnma, synchrotron powder XRD in DAC).", "Measured: bulk modulus 39.8 GPa (GeS-type orthorhombic (Phase I), powder, 300 K, EOS fit to synchrotron XRD P-V data)."], "ground_state": {"method": "r²SCAN+rVV10", "program": "dft", "energy_above_hull_meV_per_atom": 0, "band_gap_eV": 0.87, "band_gap_with_spin_orbit_eV": 0.84, "magnetic_order": "none"}, "notes_on_the_results": {"notes": ["With 2% less and more volume (steps of 0.02 in ln V), and the shape and atoms relaxed, the pressure changes by +0.62 and −0.54 GPa, which is a bulk modulus of 29.0 GPa. Each 1% of volume changes a by 0.33%, b by 0.08% and c by 0.60%.", "The r²SCAN+rVV10 gap changes by −54 meV when squeezed and by +60 meV when stretched, so dE/d ln V is 2.84 eV and dE/dP is −97.9 meV per GPa.", "The least direct gap changes by −86 meV when squeezed and by +89 meV when stretched, so its dE/d ln V is 4.36 eV and its dE/dP is −150.1 meV per GPa.", "The remaining notes are on the crystal's structure and ground state.", "At its size, the gap in r²SCAN+rVV10 is typically 20 to 40% too narrow, by our tests, and can be under half the real one."]}, "run_times": {"this_property": ["r²SCAN+rVV10 relaxation in a fixed cell, 6 runs (8 atoms, 192 k-points): from 13 s (1 step) to 37 s (6 steps) on 16 vCPUs, summing to 2.5 min.", "r²SCAN+rVV10 single point with band energies, 3 runs (8 atoms): from 14 s (48 k-points, bands at 40 k-points) to 19 s (50 k-points, bands at 52 k-points) on 4 vCPUs, summing to 49 s.", "Together these used 43 vCPU-minutes."]}}